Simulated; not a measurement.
{"title": "Electromigration: the electrons' wind on Si as it jumps into a vacancy of ScSi", "method": "Plane-wave PAW DFT, at 570 eV with a Fermi–Dirac smearing of 0.1 eV and no spin–orbit coupling, in a cell of 128 sites at the cold lattice. r²SCAN relaxed this named jump's ends, from shaken starts, and its path, by a nudged elastic band of five images that also tried three routes to the side, and searched its start and top for lower electronic states. Other routes through the crystal weren't searched here. On a spline through that band, and with no further relaxation, 17 images gave self-consistent Hamiltonians on 4×4×4 k-points, which the program projected on s, p and d orbitals on 2×2×2. The highest energy is that of a parabola through the top three. The wind is from our own script, and not from that program. It sets each Hamiltonian into the infinite crystal, solves for the scattered waves at the Fermi level (broadened by 0.06 eV) to all orders, fills them as a current would with one relaxation time for all, in both spins, and sums their work on the atom and its yielding neighbours. Between images it interpolates the Hamiltonians by a cubic, and takes more points of that wherever the force peaks. PBEsol and RPBE take the same path, scaled to each one's own volume of the crystal, and start from the same spin state. This is a jump in the bulk, whereas atoms in a thin line mostly move along its boundaries and faces.", "our tests": "From cells of 64 sites to ones of 108 or 125, r²SCAN's K changed by 1 to 11% for the own atoms of Al, Cu and Mo, by 9 µΩ·cm (over half of a value near zero) for Rh's, and by 40% for Ni in NiAl. From about 100 sites to twice as many, it changed by 7% for that jump and by 4% for one of Al in CuAl2. Twice as many images changed it by 2% or less for Mn in Cu and Nb in Al3Nb, by 3 and 12 µΩ·cm (17% and nearly all, of values near zero) for Ir in IrAl and Rh in RhSi, and by 6 to 48% for Co in Cu, Rh, Ir, W and Co2Si, whose electronic state seems to switch on the way. A band of 11 images changed it by at most 5% in five crooked jumps, and twice the broadening raised Mo's by 11%. On unrelaxed jumps in PBEsol, a rough second route through the program's own linear response gave the force at the top within about 15% in Cu and Al and 35% in Mo. The single relaxation time is untested, and matters most where electrons and holes nearly cancel.", "lab check": "This method missed its lab check. Against 14 firmly measured effective charges times resistivities, nearly all in noble or simple metals, the main method had the wrong sign in 1 (sodium, whose cold cell distorted), and erred by a factor of 1.7 on average, with a wrong sign counted as tenfold. Against 14 less certain ones it had the wrong sign in 4, and the factor was 3.3. In transition metals its sign was wrong in 3 of 4. Most measurements include the direct force, and laboratories differ severalfold. We found none for Ru, Mo, Rh, Ir, W or a compound.", "host": {"formula": "ScSi", "structure": "CrB type", "space group": "Cmcm (63)", "a, b and c in r²SCAN, Å": [3.99, 9.893, 3.665]}, "jump": {"sites": "from the Si site to another", "length, Å": 3.99, "in units of a, b and c": [-1.0, 0.0, 0.0], "its path, in r²SCAN": "With its copies this jump leads only along chains. The path bends 1.3 Å off the straight line."}, "result": {"about": "K is the current's work over the whole jump, divided by the jump's length, the charge e and the current density. It's negative where the atom is pushed along the electrons' flow, towards the anode, and K over the metal's resistivity is the wind's part of this jump's effective charge Z*. The field's direct force isn't in it. An element's measured Z* combines all the jumps that carry it through the crystal, and a solute's also has the flow of vacancies around it.", "the wind's coefficient K, in µΩ·cm, for a current along the jump": {"r²SCAN": -210, "PBEsol": -226, "RPBE": -217}, "K with the Fermi level 0.05 eV lower and higher, in r²SCAN": [-245, -176], "direction": "As calculated, with the current along the jump, the wind pushes it along the electrons' flow in each method, and their range is 7% of their mean. K's real sign may be the opposite, since this method often had the wrong sign against the few, uncertain measurements in transition metals. This record's doubts may reach the sign too.", "the size of its mean force at 10 MA/cm², in r²SCAN, eV/µm": 0.21, "the highest energy over the start, with no current, eV": {"r²SCAN": 3.99, "PBEsol": 4.02, "RPBE": 3.67}, "rates": {"about": "The common logarithm of (kT/h) exp(−E/kT), per second, for this jump once the vacancy is there, with the highest energy as E. The prefactor is assumed, so it may be a power of ten or two off. In our tests, larger cells changed such barriers by up to 7%, or by up to about 2.5 powers of ten at 105 °C.", "105 °C": {"r²SCAN": -40.3, "PBEsol": -40.7, "RPBE": -36.0}, "400 °C": {"r²SCAN": -16.7, "PBEsol": -17.0, "RPBE": -14.3}}}, "along the path, in r²SCAN": {"the atom's progress along the jump at each image, Å": [0.06, 0.23, 0.42, 0.65, 0.92, 1.18, 1.44, 1.7, 1.97, 2.25, 2.53, 2.8, 3.07, 3.32, 3.54, 3.74, 3.93], "energy at each image, eV": [0.0, 0.18, 0.7, 1.49, 2.45, 3.3, 3.84, 3.98, 3.99, 3.99, 3.82, 3.32, 2.5, 1.56, 0.74, 0.2, 0.0], "K in each stretch between images, µΩ·cm": [-19, -58, -53, -15, -95, -334, -477, -604, -526, -510, -256, -60, -19, -54, -56, -30], "its nearest atoms in r²SCAN, Å": {"at the start": ["2 Si at 2.43", "3 Sc at 2.77", "2 Sc at 2.80"], "at the top": ["2 Sc at 2.42", "1 Sc at 2.52", "1 Sc at 2.67", "2 Si at 2.71"]}, "the whole defect's resistivity, µΩ·cm per at.%": {"by our script, with Ziman's formula, along the jump": {"at the start": 111.0, "at the middle image": 193.0}, "at the start, as a mean over directions": {"by that formula": 59.8, "by the program's own solver, in r²SCAN": 47.7}}}, "doubts": ["Some of these results are doubtful; see the notes after them."], "series": ["The electrons' wind on the host atoms in conductors for wiring"], "structures, in r²SCAN": {"crystal": {"primitive vectors, Å": [[0.0, 0.0, -3.6655], [-3.9902, 0.0, 0.0], [-1.9951, 4.9464, 0.0]], "atoms, Å": ["Sc -1.9951 3.5712 -2.7491", "Sc -3.9902 1.3752 -0.9164", "Si -1.9951 0.7974 -2.7491", "Si -3.9902 4.149 -0.9164"], "supercell, in primitive vectors": [[4, 0, 0], [-2, -1, -2], [2, 3, -2]]}, "the jump's two sites, Å": [[-1.9951, 0.7974, -2.7491], [-5.9854, 0.7974, -2.7491]], "the atom and its nearest at the start, from its first site": ["Si -0.055 0.001 0", "Si -0.011 -1.595 1.832", "Si -0.011 -1.595 -1.832", "Sc -0.015 2.766 0", "Sc -2.016 0.58 1.87", "Sc -2.016 0.58 -1.87", "Sc 1.982 0.576 1.825", "Sc 1.982 0.576 -1.825", "Sc -2.03 -2.156 0", "Sc 1.989 -2.171 0", "Si -0.004 -0.001 3.666", "Si -0.004 -0.001 -3.666", "Si 3.989 -0.001 0", "Si -2.005 3.35 1.834", "Si -2.005 3.35 -1.834", "Si 1.99 3.349 1.831", "Si 1.99 3.349 -1.831", "Sc -0.005 2.772 -3.661", "Sc -0.005 2.772 3.661", "Si -3.992 -1.523 -1.815", "Si -3.992 -1.523 1.815"], "the atom and its nearest at the top, from its first site": ["Si -1.793 1.326 0", "Sc -2.022 0.548 2.282", "Sc -2.022 0.549 -2.282", "Sc 0.135 2.942 0", "Sc -4.03 2.792 0", "Si -1.979 3.292 1.849", "Si -1.979 3.293 -1.85", "Sc -2.011 -1.878 0", "Si -1.989 4.906 0", "Si 0.007 -1.498 1.839", "Si 0.007 -1.498 -1.839", "Si -4.013 -1.5 -1.854", "Si -4.013 -1.499 1.854", "Sc 1.978 0.577 1.881", "Sc 1.978 0.577 -1.881", "Sc 0.014 2.774 -3.695", "Sc 0.014 2.774 3.695", "Si 0.068 -0.034 -3.758", "Si 0.068 -0.034 3.758", "Sc -3.989 2.768 -3.683", "Sc -3.989 2.768 3.683"]}, "notes_on_the_results": {"doubts": ["The search found moments, which the wind's runs have, but the path was relaxed without them."]}, "run_times": ["r²SCAN relaxation of the perfect crystal (4 atoms): 29 s on 8 vCPUs (AMD EPYC).", "r²SCAN relaxations and nudged elastic band in the DFT code (127 atoms): 8,559 s on 16 vCPUs (Intel Xeon 6975P-C).", "r²SCAN single points along a jump, with their models in local orbitals, in the DFT code (127 atoms): 25,406 s on 32 vCPUs (Intel Xeon).", "PBEsol stresses of the perfect crystal, for its volume, in the DFT code (4 atoms): 46 s on 8 vCPUs (AMD EPYC).", "PBEsol single points along a jump, with their models in local orbitals, in the DFT code (127 atoms): 12,840 s on 32 vCPUs (AMD EPYC 9755).", "RPBE stresses of the perfect crystal, for its volume, in the DFT code (4 atoms): 41 s on 8 vCPUs (AMD EPYC).", "RPBE single points along a jump, with their models in local orbitals, in the DFT code (127 atoms): 6,995 s on 32 vCPUs (AMD EPYC).", "r²SCAN residual resistivity in the DFT code, in which at least one calculation stopped for want of memory: 690 s on 16 vCPUs (AMD EPYC).", "r²SCAN residual resistivity in the DFT code (127 atoms): 49 s on one H100."]}